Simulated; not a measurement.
{"title": "A matched pair for the selective deposition of HfO₂: HfCp₂Cl₂, with AcOH as the inhibitor, on W(110) and on SiO₂", "precursor": "HfCp₂Cl₂ [dichlorobis(cyclopentadienyl)hafnium]", "inhibitor": "AcOH [acetic acid]", "co-reactant": "H₂O [water]", "series": ["Selective deposition: each precursor, after AcOH [acetic acid], on two surfaces. The first is bare W(110), and the second is amorphous SiO₂ with 4.1 OH per nm²", "Selective deposition: HfCp₂Cl₂ [dichlorobis(cyclopentadienyl)hafnium], after each inhibitor, on two surfaces. The first is bare W(110), and the second is amorphous SiO₂ with 4.1 OH per nm²"], "method": "Plane-wave PAW DFT, on periodic slabs. Learned potentials quenched any glass and proposed the poses and paths, and r²SCAN+rVV10 refined the lowest, so it gives the structures, bond lengths and charges. The other functionals' energies are single points on those structures, with hybrids only where the slab has a gap. A lower pose or path may exist, and only a few sorts of first reaction were searched. On a layer those were up to three sorts at what is left of the surface, and one attack on the inhibitor.", "known_errors": "Such calculations failed our test of whether they predict a measured selectivity. A kinetic rule, which we fixed beforehand, turned their energies into a call of growth on one surface, on the other, or with no selectivity. It was right for 22 of 50 published cases (44%), where always saying “no selectivity” is right for 25. Of the 25 selective cases it got 6 and had 3 backwards, and it called 9 of the other 25 selective. Where all the functionals agreed it was right for 19 of 38. On 24 further cases it got 11, as does that same guess. This tests the slabs, the energies and that rule together, and says nothing of any one energy's accuracy. The simpler comparisons of rates that are given here weren't tested themselves, and neither they nor the methods' agreement should be read as a forecast of whether or where a film grows. Each surface is one small, ideal patch, which is taken to stay as it is. A rate is that of the most reactive site that was found, however scarce, so a face with few such sites can seem as reactive as one with many. Steps, grain boundaries, dirt, later reactions, the precursor's decomposition in the gas and the growth of nuclei are left out, so a ratio of first steps' rates isn't a film's selectivity. This method's transition states missed our check against measurements: r²SCAN+rVV10 put 18 of 19, mostly of small molecules on silicon and metals, lower against the gas than experiments do, and was off by 0.38 eV on average (76% of their mean size, or 3.7 decades in a rate at 250 °C), and rev-vdW-DF2 by 0.30 eV (59%). A second check judged r²SCAN+rVV10's mean errors by pass marks that we fixed beforehand. Its measurements are mostly of small molecules, and its desorptions mostly of weakly bound ones, near 200 K. The 55 free-energy barriers to desorption from metals were 22% off, mostly too high, which passes, but is no better than guessing one value for all (rev-vdW-DF2 was 30% off, mostly too low, and misses). Without Au and Ag r²SCAN+rVV10's error is 32%, which would miss. The 31 on bare oxides and graphite were 18% off, which passes (rev-vdW-DF2 was 29% off, and misses). The 20 prefactors of desorption were 1.5 decades off, mostly too high, which only just passes, but is no better than guessing one value for all. The 16 free-energy barriers to a first reaction on metals were 26% off, mostly too low, which misses (rev-vdW-DF2 was 26% off, mostly too low, and misses). The 14 free-energy barriers to a layer's decomposition on metals were 51% off, mostly too high, which misses, and is no better than guessing one value for all (rev-vdW-DF2 was 50% off, and misses). The worst was four times too high, in a perfect layer that left its fragments no free site, and 3 more layers gave no value. The 10 chances that a precursor reacts at a collision were 4.2 decades off, too high in 8, which misses, and is no better than guessing one value for all (rev-vdW-DF2 was 4.0 decades off, too high in 8, and misses). About half of those references are our estimates from the dose that saturates a face, whereas the calculation is for its best site. The 12 chances that H₂ or CH₄ reacts at a collision with a metal were 1.6 decades off, too high in 12, which passes (rev-vdW-DF2 was 1.0 decades off, too high in 10, and passes). The 43 full layers' densities were 27% off, which misses. On metals the outcome was right for 42 of 43 molecules that react on heating, and 18 of 27 that leave whole, which misses. Another 5 of its slowest cases hadn't ended. No rate was checked for a precursor of Mo, Ru or Hf, on a native oxide, or for any precursor on a layer. The SiO₂ slab isn't in its lowest form. The values here count from the slab as it was prepared, unless they say otherwise.", "definitions": "Energies are electronic ones, in eV, with no zero-point term. A binding energy, a top and a reaction energy count from the surface and the molecule apart, and are negative where they lie lower. A reaction's top is its highest saddle, or what stands in for one, and its products may lie higher still. Its barrier is that top above the whole molecule's bound state, as it's given. No barrier was searched between that state and the gas or a path's start, so the desorption barrier is taken as the binding's size. A reaction's values are those of the site where its path was followed, and its product may lie lower at another. A table of the fastest reaction's rates takes each method's own fastest at each temperature. But on a layer each reaction's way in from the gas was followed too, and gives the top where it's the harder step. A layer's loss counts from the intact layer, with any co-reactant apart. It's that of one of the better-held molecules, so a weaker one may go sooner, and the last ones later. A method that has no value for it is given r²SCAN+rVV10's in the fates. Those and the uptakes are a freshly dosed layer's, before any co-reactant. A star marks what is bound to the surface, and ·H a molecule or ligand that has taken up a hydrogen.", "rates": {"about": "Rates are by transition-state theory, from each named method's energies on r²SCAN+rVV10's structures, with a value for each temperature. The spread is the range of the methods' logarithms. rev-vdW-DF2 and optB88-vdW are close kin, so their agreement shows little. Gases are ideal, with their translation, rigid rotation, symmetry number and spin. Calculated vibrations are r²SCAN+rVV10's harmonic ones, of the whole molecule and of the surface's light atoms that it engages. A small imaginary one counts as real, and any under 50 cm⁻¹ is raised to that. Estimated vibrations come from a rule of ours, which turns a gas's rigid motions into soft vibrations and is fitted to calculated ones, so their prefactors are only typical ones. On 919 calculated states, most of them outside that fit, it misses the free energy's thermal part by 12% on average (about 13-fold in a rate at 280 °C), and by far more with bulky ligands, so it's shifted to match a like calculated state where there is one. For a bulky precursor that is bonded or reacting on an insulator's layer, that shift instead comes from fits of ours to how tightly its structure is held, made on about 4,000 calculated states. With each face left out in turn, they miss those states' thermal part by 5% on average (about threefold in a rate at 250 °C). They're less sure in the most crowded states, and at a top that is no saddle. On a conductor's layer the same fits are used, and are less sure, since they were made on insulators. They're corrected there by half of their mean miss on the clean face, for that precursor or else for others. Every site is taken to cover 0.2 nm², to match the calculated one, to ignore its neighbours and to trap each molecule that strikes it while it's empty. Desorption follows from that by detailed balance. “At once” marks a constant over kT/h, about 10¹³ s⁻¹, where this theory fails and no spread is given. A reaction's rate is how fast an unreacted site is converted for good, if that were its only reaction. A product can fall back until its by-product leaves, or until a further step uses it up, which is assumed to take a second. Only the time that a site spends unreacted is counted, so a rate can exceed that step's. A reaction with no barrier, whose product lies below the bound molecule, is taken straight from the gas, with no wait as that molecule, so its rate is an upper limit. A layer's group that leaves as a molecule counts as lost only once it's in the gas. An H atom that splits off an arriving molecule on a metal is assumed not to return. The rate includes the wait for a molecule, so it can't exceed the collisions, and methods that all reach that limit may still differ on the barrier. Tunnelling, other conformers and a weakly bound molecule's free gliding are left out, so the spread isn't the whole error. These are single steps on an ideal face, and not rates of growth.", "celsius": [150, 250, 350], "pressures_Pa": {"precursor": 10, "inhibitor": 100, "co-reactant": 100}}, "surfaces": {"W(110)": {"is": "bare W(110)", "work_function_eV": {"r²SCAN+rVV10": 4.99}}, "SiO₂": {"is": "amorphous SiO₂ with 4.1 OH per nm²", "note": "This is one patch of 1.5 nm² of one glass, whose sites differ from each other and from other patches'. It has strained small rings, and hollows about 5 Å deep.", "its_form_here": "These are the values of another form of the surface, 0.02 eV below the prepared one in r²SCAN+rVV10, to which it relaxed once a molecule was taken off.", "slab's_band_edges_from_the_vacuum_eV": {"r²SCAN+rVV10": {"highest_filled": -7.93, "lowest_empty": -1.73}, "HSE06-D3(BJ)": {"highest_filled": -8.87, "lowest_empty": -1.55}}}}, "precursor_on_the_clean_surfaces": {"W(110)": {"doubts": ["Some of these results are doubtful; see the notes after them."], "whole_molecule": {"held_by": "4 bonds between its C and the face's W, 4 bonds between its Cl and the face's W, 3 bonds between its Hf and the face's W and 1 bond between its H and the face's W", "shortest_distances_Å": {"its C to the face's W": 2.22, "its Cl to the face's W": 2.51, "its Hf to the face's W": 3.09}, "its_most_stretched_bond": "Hf–C, by 23%", "bader_charge_of_the_bound_molecule_e": -1.36, "binding_energy_eV": {"r²SCAN+rVV10": -2.34, "rev-vdW-DF2": -1.89, "optB88-vdW": -1.59, "spread": "0.75 eV (32%)"}, "vibrations": "calculated", "desorption": {"log10_prefactor_per_second_at_250_C": 18.8, "log10_rate_constant_per_second": {"r²SCAN+rVV10": [-10.9, -5.2, -1.4], "rev-vdW-DF2": [-5.5, -0.9, 2.3], "optB88-vdW": [-2.0, 2.0, 4.7], "spread": [8.9, 7.2, 6.1]}}}, "fastest_reaction_by_r²SCAN+rVV10_at_250_C": {"equation": "HfCp₂Cl₂ → Hf(C₅H₅)₂Cl* + Cl*", "doubts": ["Some of these results are doubtful; see the notes after them."], "sort": "scission of its Hf–Cl bond", "bader_charge_of_the_gas's_atoms_at_its_end_e": -0.89, "reaction_energy_eV": {"r²SCAN+rVV10": -2.8, "rev-vdW-DF2": -2.36, "optB88-vdW": -2.14, "spread": "0.66 eV (24%)"}, "vibrations": "calculated", "notes_on_the_results": {"doubts": ["No barrier was found on the path to its product, so its rate is an upper limit.", "Its reaction energy is that of a lower form of the product, to which no way was calculated."]}}, "other_reactions": [{"equation": "HfCp₂Cl₂ → HfC₁₀H₈Cl* + H* + H* + Cl*, in which further bonds part too", "doubts": ["Some of these results are doubtful; see the notes after them."], "r²SCAN+rVV10": {"reaction_energy_eV": -6.07}, "notes_on_the_results": {"doubts": ["One of its bonds parts where no saddle was located, so its saddle is that of another stage.", "Its saddle is very loose, or another motion's.", "Bonds other than its own changed too, and the energies include that.", "Its reaction energy is that of a lower form of the product, to which no way was calculated."]}}], "notes_on_the_results": {"doubts": ["The bound molecule has a bond far longer than in the gas (Hf–C, by 23%), so it's only loosely called whole."]}}, "SiO₂": {"cell": "1.45 nm², 101 atoms before the gas, 1×1 k-points and 540 eV", "whole_molecule": {"held_by": "1 hydrogen bond between its Cl and the face's H", "shortest_distances_Å": {"its Cl to the face's H": 2.09}, "bader_charge_of_the_bound_molecule_e": 0.07, "binding_energy_eV": {"r²SCAN+rVV10": -1.31, "rev-vdW-DF2": -1.22, "optB88-vdW": -1.56, "HSE06-D3(BJ)": -1.51, "ωB97M-V": -1.39, "spread": "0.34 eV (26%)"}, "vibrations": "calculated", "desorption": {"log10_prefactor_per_second_at_250_C": 18.4, "log10_rate_constant_per_second": {"r²SCAN+rVV10": [4.0, 6.7, 8.6], "rev-vdW-DF2": [5.1, 7.6, 9.3], "optB88-vdW": [1.0, 4.3, 6.6], "HSE06-D3(BJ)": [1.6, 4.8, 7.0], "ωB97M-V": [3.0, 6.0, 7.9], "spread": [4.1, 3.3, 2.7]}}}, "fastest_reaction_by_r²SCAN+rVV10_at_250_C": {"equation": "O–H* + HfCp₂Cl₂ → O–Hf(C₅H₅)₂Cl* + HCl", "sort": "exchange of its Cl with the face's O–H", "lengths_at_its_top_Å": {"O–H, parting": 1.08, "H–Cl, forming": 1.72, "Hf–O, forming": 2.19}, "reaction_energy_with_the_by_product_in_the_gas_eV": {"r²SCAN+rVV10": -0.23, "rev-vdW-DF2": -0.16, "optB88-vdW": -0.34, "HSE06-D3(BJ)": -0.26, "ωB97M-V": -0.26, "spread": "0.18 eV (78%)"}, "desorption_barrier_of_the_by_product_eV": {"r²SCAN+rVV10": 0.3, "rev-vdW-DF2": 0.26, "optB88-vdW": 0.33, "HSE06-D3(BJ)": 0.27, "ωB97M-V": 0.26, "spread": "0.07 eV (23%)"}, "vibrations": "calculated", "log10_prefactor_per_second_at_250_C": 11.3, "notes_on_the_results": {"doubts": ["A path with a saddle 0.41 eV lower was passed over, for its poorer product or its other stages."]}}, "other_reactions": [{"equation": "O–H* + HfCp₂Cl₂ → O–Hf(C₅H₅)Cl₂* + CpH", "r²SCAN+rVV10": {"reaction_energy_with_the_by_product_in_the_gas_eV": -0.76}, "notes_on_the_results": {"doubts": ["A neighbouring proton served, and at the path's end its group hasn't got the reacting group's own in return."]}}]}}, "inhibitor_on_the_clean_surfaces": {"W(110)": {"doubts": ["Some of these results are doubtful; see the notes after them."], "whole_molecule": {"held_by": "1 bond between its C and the face's W and 3 bonds between its O and the face's W", "shortest_distances_Å": {"its C to the face's W": 2.2, "its O to the face's W": 2.11}, "its_most_stretched_bond": "C–O, by 21%", "bader_charge_of_the_bound_molecule_e": -1.06, "binding_energy_eV": {"r²SCAN+rVV10": -2.12, "rev-vdW-DF2": -1.82, "optB88-vdW": -1.83, "spread": "0.30 eV (14%)"}, "vibrations": "calculated", "desorption": {"log10_prefactor_per_second_at_250_C": 18.9, "log10_rate_constant_per_second": {"r²SCAN+rVV10": [-5.9, -1.2, 2.0], "rev-vdW-DF2": [-2.4, 1.7, 4.5], "optB88-vdW": [-2.5, 1.6, 4.4], "spread": [3.5, 2.9, 2.5]}}}, "fastest_reaction_by_r²SCAN+rVV10_at_250_C": {"equation": "AcOH → OAc* + H*, by O–H scission", "sort": "scission of its O–H bond", "lengths_at_its_top_Å": {"O–H, parting": 1.28}, "bader_charge_of_the_gas's_atoms_at_its_end_e": -1.18, "reaction_energy_eV": {"r²SCAN+rVV10": -3.07, "rev-vdW-DF2": -2.72, "optB88-vdW": -2.76, "spread": "0.35 eV (11%)"}, "vibrations": "calculated and estimated", "log10_prefactor_per_second_at_250_C": 15.1}, "other_reactions": [{"equation": "AcOH → C₂H₃O₂* + H*, by C–H scission", "doubts": ["Some of these results are doubtful; see the notes after them."], "r²SCAN+rVV10": {"reaction_energy_eV": -2.24}, "notes_on_the_results": {"doubts": ["Its reaction energy is that of a lower form of the product, to which no way was calculated."]}}], "notes_on_the_results": {"doubts": ["The bound molecule has a bond far longer than in the gas (C–O, by 21%), so it's only loosely called whole."]}}, "SiO₂": {"cell": "1.45 nm², 101 atoms before the gas, 1×1 k-points and 540 eV", "whole_molecule": {"held_by": "2 hydrogen bonds between its O and the face's H and 1 hydrogen bond between its H and the face's O", "shortest_distances_Å": {"its O to the face's H": 1.74, "its H to the face's O": 1.82}, "bader_charge_of_the_bound_molecule_e": 0.03, "binding_energy_eV": {"r²SCAN+rVV10": -1.1, "rev-vdW-DF2": -1.05, "optB88-vdW": -1.18, "HSE06-D3(BJ)": -1.12, "ωB97M-V": -1.06, "spread": "0.13 eV (12%)"}, "vibrations": "calculated", "desorption": {"log10_prefactor_per_second_at_250_C": 17.8, "log10_rate_constant_per_second": {"r²SCAN+rVV10": [5.9, 8.2, 9.7], "rev-vdW-DF2": [6.5, 8.7, 10.1], "optB88-vdW": [4.9, 7.4, 9.0], "HSE06-D3(BJ)": [5.7, 8.0, 9.6], "ωB97M-V": [6.4, 8.6, 10.0], "spread": [1.6, 1.3, 1.1]}}}, "fastest_reaction_by_r²SCAN+rVV10_at_250_C": {"equation": "OH* + AcOH → OAc* + H₂O", "sort": "condensation of its O–H with the face's O–H group", "lengths_at_its_top_Å": {"O–H, parting": 1.17, "Si–O, parting": 1.78, "H–O, forming": 1.22, "Si–O, forming": 1.84}, "reaction_energy_with_the_by_product_in_the_gas_eV": {"r²SCAN+rVV10": 0.02, "rev-vdW-DF2": 0.08, "optB88-vdW": -0.01, "HSE06-D3(BJ)": 0.03, "ωB97M-V": -0.02, "spread": "0.10 eV"}, "the_same_with_the_product_settled_to_a_lower_form_which_the_rates_do_not_use_eV": {"r²SCAN+rVV10": -0.14, "rev-vdW-DF2": -0.14, "optB88-vdW": -0.2, "HSE06-D3(BJ)": -0.17, "ωB97M-V": -0.16, "spread": "0.06 eV (43%)"}, "desorption_barrier_of_the_by_product_eV": {"r²SCAN+rVV10": 0.55, "rev-vdW-DF2": 0.53, "optB88-vdW": 0.59, "HSE06-D3(BJ)": 0.54, "ωB97M-V": 0.48, "spread": "0.11 eV (20%)"}, "vibrations": "calculated", "log10_prefactor_per_second_at_250_C": 12.2}, "other_reactions": [{"equation": "AcOH → OAc* + H*, by O–H scission, opening one of the face's Si–O bonds", "doubts": ["Its top is the highest structure on the lowest way through all that DFT's search calculated, and may be no true saddle.", "Some of these results are doubtful; see the notes after them."], "r²SCAN+rVV10": {"reaction_energy_eV": -0.92}, "notes_on_the_results": {"doubts": ["At 250 °C its product mostly falls back.", "Its top has no imaginary vibration among the atoms that were moved, so it's very flat, or needs more of the face to move."]}}]}}, "inhibitor_layers": {"W(110)": {"molecules_in_the_cell": 11, "molecules_per_nm2": 7.4, "height_Å": 4.7, "bonds_to_the_face": {"O–W": {"for_each_molecule": 1.9, "mean_Å": 2.08}}, "share_of_the_face_hidden_from_above": 0.98, "widest_opening_from_above_Å": 0.5, "widest_opening_with_one_missing_Å": 0.9, "energy_of_adding_the_first_eV": {"r²SCAN+rVV10": -2.27, "rev-vdW-DF2": -2.1, "optB88-vdW": -2.2, "spread": "0.17 eV (7%)"}, "loss_by_heat": {"equation": "C₂H₃O₂* → C₂H₃O* + O*", "doubts": ["An acid's layer on a metal may also decompose by C–H scission, which wasn't searched, and so may go far sooner than this.", "Some of these results are doubtful; see the notes after them."], "reaction_energy_eV": {"r²SCAN+rVV10": 2.0, "rev-vdW-DF2": 1.94, "optB88-vdW": 1.96, "spread": "0.06 eV (3%)"}, "vibrations": "calculated and estimated", "log10_rate_of_crossing_its_top_per_molecule_per_second": {"r²SCAN+rVV10": [-12.4, -7.5, -4.1], "rev-vdW-DF2": [-11.5, -6.8, -3.5], "optB88-vdW": [-12.0, -7.2, -3.9], "spread": [0.9, 0.7, 0.6]}, "notes_on_the_results": {"doubts": ["By r²SCAN+rVV10 at 250 °C its product mostly falls back, so its rate of crossing is an upper limit on its decomposing by this path.", "In C₂H₃O₂* → C₂H₃O* + O* nothing was followed to the gas. Its products lie where the path ended, which may be far above their lowest places. So the molecule may decompose nearly as fast as it crosses that top.", "The layer is crowded, in that its weakest molecule gains 1.5 eV less than a lone one in r²SCAN+rVV10. Any one molecule's loss can relieve that, so a fast loss may only thin the layer."]}}, "loss_by_H₂O": {"equation": "C₂H₃O₂* + H₂O → AcOH + OH*", "doubts": ["Some of these results are doubtful; see the notes after them."], "reaction_energy_with_the_by_product_in_the_gas_eV": {"r²SCAN+rVV10": 1.15, "optB88-vdW": 1.14}, "the_same_with_the_product_settled_to_a_lower_form_which_the_rates_do_not_use_eV": {"r²SCAN+rVV10": 0.74, "rev-vdW-DF2": 0.55, "optB88-vdW": 0.64, "spread": "0.19 eV (26%)"}, "vibrations": "calculated", "log10_rate_per_molecule_per_second": {"r²SCAN+rVV10": [-23.5, -18.8, -15.6], "rev-vdW-DF2": [-25.2, -20.2, -16.8], "optB88-vdW": [-25.2, -20.1, -16.7], "spread": [1.7, 1.4, 1.2]}, "notes_on_the_results": {"doubts": ["Its saddle is DFT's version of a proposed path's top, and wasn't joined to the reactants and the product, so a higher one may lie on the way.", "The layer is crowded, in that its weakest molecule gains 1.5 eV less than a lone one in r²SCAN+rVV10. Any one molecule's loss can relieve that, so a fast loss may only thin the layer."]}}}, "SiO₂": {"form": "a layer of C₂H₃O₂ from AcOH, held by O–Si bonds, in place of some of the face's OH (AcOH + OH* → C₂H₃O₂* + H₂O)", "molecules_in_the_cell": 5, "molecules_per_nm2": 3.4, "height_Å": 2.2, "bonds_to_the_face": {"O–Si": {"for_each_molecule": 1.0, "mean_Å": 1.65}}, "hydrogen_bonds": {"the face's O–H to its O": {"for_each_molecule": 0.2, "mean_Å": 1.73}}, "share_of_the_face_hidden_from_above": 0.6, "widest_opening_from_above_Å": 4.5, "widest_opening_with_one_missing_Å": 7.0, "face's_protons_left_in_the_cell": {"O–H": 1}, "energy_of_adding_the_first_eV": {"r²SCAN+rVV10": -0.14, "rev-vdW-DF2": -0.14, "optB88-vdW": -0.2, "HSE06-D3(BJ)": -0.17, "ωB97M-V": -0.16, "spread": "0.06 eV (43%)"}, "loss_by_heat": {"equation": "C₂H₃O₂* + H* → AcOH", "doubts": ["Some of these results are doubtful; see the notes after them."], "reaction_energy_with_the_by_product_in_the_gas_eV": {"r²SCAN+rVV10": 1.58, "rev-vdW-DF2": 1.35, "optB88-vdW": 1.54, "HSE06-D3(BJ)": 1.57, "ωB97M-V": 1.6, "spread": "0.25 eV (16%)"}, "vibrations": "calculated", "log10_rate_per_molecule_per_second": {"r²SCAN+rVV10": [0.2, 3.3, 5.2], "rev-vdW-DF2": [2.6, 4.8, 6.3], "optB88-vdW": [0.8, 3.9, 5.8], "HSE06-D3(BJ)": [0.0, 2.8], "ωB97M-V": [0.0, 3.3, 5.2]}, "notes_on_the_results": {"doubts": ["The step C₂H₃O₂* + H* → AcOH uses up a cell's 1 remaining acidic H, so by itself it can take at most 1 of its 5 molecules, and only thins the layer.", "The layer is crowded, in that its weakest molecule gains 0.3 eV less than a lone one in r²SCAN+rVV10. Any one molecule's loss can relieve that, so a fast loss may only thin the layer."]}}, "loss_by_H₂O": {"equation": "C₂H₃O₂* + H₂O → AcOH + OH*", "doubts": ["Some of these results are doubtful; see the notes after them."], "reaction_energy_with_the_by_product_in_the_gas_eV": {"r²SCAN+rVV10": 0.1, "rev-vdW-DF2": 0.1, "optB88-vdW": 0.23, "HSE06-D3(BJ)": 0.15, "ωB97M-V": 0.18, "spread": "0.13 eV (130%)"}, "vibrations": "calculated", "log10_rate_per_molecule_per_second": {"r²SCAN+rVV10": [2.2, 2.0, 1.9], "rev-vdW-DF2": [1.5, 1.4, 1.3], "optB88-vdW": [1.3, 1.3, 1.2], "HSE06-D3(BJ)": [0.7, 0.7, 0.8], "ωB97M-V": [-0.1, 0.1, 0.3], "spread": [2.3, 1.9, 1.6]}, "notes_on_the_results": {"doubts": ["One of its bonds parts where no saddle was located, so its saddle is that of another stage.", "The layer is crowded, in that its weakest molecule gains 0.3 eV less than a lone one in r²SCAN+rVV10. Any one molecule's loss can relieve that, so a fast loss may only thin the layer."]}}}}, "precursor_on_a_full_layer": {"W(110)": {"cell": "1.48 nm², with 161 atoms in the slab and its layer, 2×2 k-points and a cutoff of 540 eV", "whole_molecule": {"held_by": "no bond or hydrogen bond, going by distances", "shortest_distances_Å": {"its Hf to an inhibitor's H": 3.35}, "height_of_its_Hf_above_the_undisturbed_layer's_highest_heavy_atom_Å": 4.2, "bader_charge_of_the_bound_molecule_e": -0.03, "binding_energy_eV": {"r²SCAN+rVV10": -0.55, "rev-vdW-DF2": -0.46, "optB88-vdW": -0.66, "spread": "0.20 eV (36%)"}, "vibrations": "estimated", "desorption": {"log10_rate_constant_per_second": {"r²SCAN+rVV10": [12.4, "at once", "at once"], "rev-vdW-DF2": ["at once", "at once", "at once"], "optB88-vdW": [11.1, 12.4, "at once"]}}}}, "SiO₂": {"note": "These take the layer as given, though r²SCAN+rVV10 doesn't show it to stay at 150 or 250 or 350 °C.", "cell": "1.45 nm², with 126 atoms in the slab and its layer, 1×1 k-points and a cutoff of 540 eV", "whole_molecule": {"held_by": "no bond or hydrogen bond, going by distances", "shortest_distances_Å": {"its Cl to an inhibitor's H": 2.65}, "height_of_its_Hf_above_the_undisturbed_layer's_highest_heavy_atom_Å": 0.9, "bader_charge_of_the_bound_molecule_e": 0.02, "binding_energy_eV": {"r²SCAN+rVV10": -0.94, "rev-vdW-DF2": -0.84, "optB88-vdW": -1.17, "HSE06-D3(BJ)": -1.02, "ωB97M-V": -1.05, "spread": "0.33 eV (35%)"}, "vibrations": "estimated", "desorption": {"log10_prefactor_per_second_at_250_C": 17.6, "log10_rate_constant_per_second": {"r²SCAN+rVV10": [7.8, 9.7, 11.0], "rev-vdW-DF2": [8.9, 10.6, 11.7], "optB88-vdW": [5.1, 7.5, 9.1], "HSE06-D3(BJ)": [6.9, 8.9, 10.3], "ωB97M-V": [6.4, 8.6, 10.0], "spread": [3.8, 3.1, 2.6]}}}, "other_reactions": [{"equation": "O–H* + HfCp₂Cl₂ → O–Hf(C₅H₅)₂Cl* + HCl", "doubts": ["Some of these results are doubtful; see the notes after them."], "r²SCAN+rVV10": {"reaction_energy_with_the_by_product_in_the_gas_eV": 1.29}, "notes_on_the_results": {"doubts": ["Its saddle wasn't followed down to the reactants and the products."]}}, {"equation": "O–H* + HfCp₂Cl₂ → O–Hf(C₅H₅)Cl₂* + CpH", "r²SCAN+rVV10": {"reaction_energy_with_the_by_product_in_the_gas_eV": -0.28}}]}}, "precursor_on_a_layer_with_one_molecule_missing": {"W(110)": {"cell": "1.48 nm², with 154 atoms in the slab and its layer, 2×2 k-points and a cutoff of 540 eV", "whole_molecule": {"held_by": "no bond or hydrogen bond, going by distances", "shortest_distances_Å": {"its Cl to an inhibitor's H": 2.88}, "height_of_its_Hf_above_the_undisturbed_layer's_highest_heavy_atom_Å": 4.3, "bader_charge_of_the_bound_molecule_e": -0.12, "binding_energy_eV": {"r²SCAN+rVV10": -0.44, "rev-vdW-DF2": -0.38, "optB88-vdW": -0.56, "spread": "0.18 eV (41%)"}, "vibrations": "estimated", "desorption": {"log10_rate_constant_per_second": {"r²SCAN+rVV10": ["at once", "at once", "at once"], "rev-vdW-DF2": ["at once", "at once", "at once"], "optB88-vdW": [12.3, "at once", "at once"]}}}}, "SiO₂": {"note": "These take the layer as given, though r²SCAN+rVV10 doesn't show it to stay at 150 or 250 or 350 °C.", "cell": "1.45 nm², with 121 atoms in the slab and its layer, 1×1 k-points and a cutoff of 540 eV", "whole_molecule": {"held_by": "hydrogen bonding of its Cl to the face's H", "shortest_distances_Å": {"its Cl to the face's H": 2.27}, "height_of_its_Hf_above_the_undisturbed_layer's_highest_heavy_atom_Å": 0.4, "bader_charge_of_the_bound_molecule_e": 0.04, "binding_energy_eV": {"r²SCAN+rVV10": -0.95, "rev-vdW-DF2": -0.88, "optB88-vdW": -1.21, "HSE06-D3(BJ)": -1.09, "ωB97M-V": -1.07, "spread": "0.33 eV (35%)"}, "vibrations": "estimated", "desorption": {"log10_prefactor_per_second_at_250_C": 17.6, "log10_rate_constant_per_second": {"r²SCAN+rVV10": [7.6, 9.6, 10.9], "rev-vdW-DF2": [8.4, 10.2, 11.4], "optB88-vdW": [7.1, 8.8], "HSE06-D3(BJ)": [6.0, 8.3, 9.8], "ωB97M-V": [6.3, 8.5, 9.9]}}}, "other_reactions": [{"equation": "O–H* + HfCp₂Cl₂ → O–Hf(C₅H₅)Cl₂* + CpH"}, {"equation": "[C₂H₃O₂]* + HfCp₂Cl₂ → Cl* + [C₂H₃O₂]Hf(C₅H₅)₂Cl, where the inhibitor's group is in square brackets"}]}}, "comparison": {"about": "These are calculated steps on ideal slabs, and no forecast of whether or where a film grows, even where the methods agree. A rule that we built on such steps called 22 of 50 published cases of selective deposition rightly (44%), where always saying “no selectivity” gets 25. What follows comes from the same states as the rates above. The precursor's uptake is how often an empty site gains it for at least a second. Where the bound molecule stays that long, every collision is assumed to count, less any that a calculated saddle before that state turns back. Otherwise it's the collisions times the chance of its likeliest reaction that leaves its central atom there. It has a range where a product can fall back or carry that atom off, or where the whole molecule, if it ignored its neighbours, would fill most sites but leaves within a second, as the further step that uses that state up takes a second or no time. Where r²SCAN+rVV10 has a by-product leave within that second, its calculated exit is the further step, and gives no range. By our own criterion the inhibitor stays where a lone molecule takes the layer's form within 100 s at 100 Pa, and then can't return to the gas within a second. A form that loses an H to a metal, or an acidic one to a bare metallic nitride's N or a metal's adsorbed O (whose hop to the metal is assumed), stays instead unless it's over 0.2 eV uphill in free energy, with that H adsorbed or gone as H₂ at 0.1 Pa, and always where we lack the H's energy. The layer is then taken to be complete, unless heat removes one of its molecules, or takes one over the top of a scission on a metal (other than a β hydrogen's), within a second, which may only thin it, and the precursor then has no rate. Nor has it where a form that wouldn't last crosses such a top, or loses one of two fragments other than H, sooner than it returns to the gas. Otherwise, where no form stays the surface is taken to be clean, though a few molecules may still break there, and where only another form does, whose layer wasn't calculated, the precursor has no rate. A layer is full by our own cut-off on what a further molecule gains, and a missing molecule's site is as it was before the inhibitor came. Further bonds, cross-links and reactions of a molecule's leftover ligands are left out, and only a few sorts of loss were searched. A form that has given off a by-product is assumed not to return, though on a hydroxylated oxide it might, by taking a neighbouring OH's proton.", "the_inhibitor's_fate": {"W(110)": {"note": "These leave out a possible way of decomposing, which wasn't searched.", "r²SCAN+rVV10": ["stays", "stays", "stays"], "rev-vdW-DF2": ["stays", "stays", "stays but may not fill its layer"], "optB88-vdW": ["stays", "stays", "stays"]}, "SiO₂": {"r²SCAN+rVV10": ["is thinned by heat", "is thinned by heat", "is thinned by heat"], "rev-vdW-DF2": ["is thinned by heat", "is thinned by heat", "is thinned by heat"], "optB88-vdW": ["is thinned by heat", "is thinned by heat", "is thinned by heat"], "HSE06-D3(BJ)": ["stays", "is thinned by heat", "is thinned by heat"], "ωB97M-V": ["is thinned by heat", "is thinned by heat", "is thinned by heat"]}}, "log10_of_the_precursor's_uptake_on_W(110)_over_that_on_SiO₂": {"without the inhibitor": {"r²SCAN+rVV10": ["0.0 to 2.0", 3.0, 3.6], "rev-vdW-DF2": [3.9, 4.5, 4.9], "optB88-vdW": ["0.0 to 1.1", 2.2, 3.0], "spread": [3.9, 2.3, 1.9]}}, "at_250_C": {"the inhibitor": "By r²SCAN+rVV10, on W(110) the inhibitor stays, and on SiO₂ it is thinned by heat. On W(110) the layer may decompose far sooner than calculated, by a scission that wasn't searched. On SiO₂ heat removes a better-held molecule of the layer in about 10^-3 s (C₂H₃O₂* + H* → AcOH, +1.6 eV), but that uses up the acidic H, and so only thins it. What that leaves can differ from the calculated gap. On SiO₂ H₂O removes a better-held molecule of the layer in very roughly 10^-2 s (C₂H₃O₂* + H₂O → AcOH + OH*, +0.1 eV). What that leaves can differ from the calculated gap.", "without the inhibitor": "By r²SCAN+rVV10, on W(110) the precursor binds by 2.3 eV and stays, and is assumed to be taken up at every collision, which is an upper limit, as any barrier on its way in is left out. On W(110) its bound state already has a bond far longer than in the gas, and so is partly reacted. On SiO₂ the precursor is taken up by reacting (O–H* + HfCp₂Cl₂ → O–Hf(C₅H₅)₂Cl* + HCl), at about 10^1 s⁻¹. On SiO₂ that reaction may have an easier way than the one that is given, so the rate may be too low. Its calculated uptake is at least tenfold faster on W(110) by all 3 methods. It's over 1 s⁻¹ on both by r²SCAN+rVV10 and optB88-vdW."}}}